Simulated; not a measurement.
{"formula": "Pt5InGa", "space_group": "P4/mmm", "property": "orbital make-up of the electronic states", "method": {"name": "r²SCAN, with Löwdin's projections of the states", "program": "our DFT code", "known_error": "In our tests on 61 crystals, our DFT code and VASP agreed within 0.05 eV on a centre and 1 point on a share nine times in ten, but another choice of orbitals often changes a share by 10 to 60% of itself, and typically moves a centre by 0.1 eV, or by 0.3 for an early metal's d and 0.7 for a metal's p."}, "notes": ["Our DFT code projects the states on free atoms' orbitals, made orthogonal by Löwdin's method, and our own script averages over energy, so counts and shares are approximate.", "A shell's centre is the mean energy of the middle 80% of its filled states, over all its element's atoms, and its marks are the means around their 10% and 90% points. Its count includes its share of the bonds, so a formally empty shell has one too.", "Energies are from the Fermi level, and states are counted down to −12 eV, or −17 for In 5s, In 5p, Ga 4s and Ga 4p. A shell may have gaps between its marks, so its centre is a mean and needn't be a level. Weight in a distant band can pull a mark far out, and the centre too.", "Densities of states are of both spins, and are converged to about 5%, except beside narrow peaks and in dips. Those at the Fermi level are averaged over about 0.1 eV, so beside a steep edge they take in its tail.", "The rest of the states lies in shells that aren't named, such as most elements' outer s, or in no orbital, as between the atoms. Most metals' empty p shells aren't projected on, so their neighbours' counts and shares take in part of that weight.", "These states are calculated without spin–orbit coupling, which would split In 5p and Pt 5d."], "values": {"filled_shells": {"Pt 5d": {"electrons_per_atom": 9.0, "centre_eV": -2.87, "lower_mark_eV": -5.1, "upper_mark_eV": -0.8}, "In 5s": {"electrons_per_atom": 1.1, "centre_eV": -6.72, "lower_mark_eV": -8.9, "upper_mark_eV": -1.0}, "In 5p": {"electrons_per_atom": 2.1, "centre_eV": -4.49, "lower_mark_eV": -7.3, "upper_mark_eV": -1.4}, "Ga 4s": {"electrons_per_atom": 1.2, "centre_eV": -7.31, "lower_mark_eV": -9.2, "upper_mark_eV": -2.2}, "Ga 4p": {"electrons_per_atom": 2.3, "centre_eV": -3.79, "lower_mark_eV": -6.7, "upper_mark_eV": -0.5}}, "states_at_the_fermi_level_per_eV_per_atom": 0.63, "mean_states_per_eV_per_atom_in_ranges_from_the_fermi_level": {"−1.5 to 0 eV": 1.11, "−0.3 to 0 eV": 0.87, "0 to 0.3 eV": 0.46, "0 to 1.5 eV": 0.24}, "shares_at_the_fermi_level_percent": {"Pt 5d": 73, "Ga 4p": 9, "In 5s": 4, "In 5p": 4, "Ga 4s": 1, "the rest": 9}, "states_at_the_fermi_level_per_eV_per_atom_of_its_element": {"Pt 5d": 0.65, "In 5s": 0.18, "In 5p": 0.17, "Ga 4s": 0.046, "Ga 4p": 0.38}}, "structure": {"cell": {"a": 3.981, "c": 7.238}, "sites": [["Pt", "1a", 0, 0, 0], ["Pt", "4i", 0, 0.5, 0.2835], ["In", "1c", 0.5, 0.5, 0], ["Ga", "1b", 0, 0, 0.5]], "relaxed_in": "r²SCAN", "starting_structure": "a calculated one from the Alexandria database"}, "ground_state": {"method": "r²SCAN", "program": "our DFT code", "energy_above_hull_meV_per_atom": 66, "magnetic_order": "none"}, "notes_on_the_results": {"notes": ["Within 1.5 eV of the Fermi level the density of states, per eV and atom and averaged over about 0.1 eV, is highest (1.78) at −1.35 eV. Within 1.5 eV of the Fermi level it is lowest (0.11) at +1.05 eV."]}, "run_times": {"this_property": ["Our DFT code, r²SCAN single point with density of states (7 atoms, 405 k-points, 2,601-point k-mesh for the density of states): 34 s on 4 vCPUs (AMD EPYC)."]}}